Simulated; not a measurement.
{"formula": "MnRh2Te4", "space_group": "Fd-3m", "property": "Bader charges", "method": {"name": "r²SCAN+rVV10, with Bader's analysis of the density", "program": "our DFT code", "known_error": "In our tests on over 100 crystals, our DFT code's and VASP's mean charges of an element differed by 0.01 e in the median, and by about 0.3 e at most, in perchlorates, where our DFT code's match a calculation with all the electrons."}, "notes": ["A Bader charge is not an oxidation state: in a salt it's usually smaller, and in an alloy it also counts how the atoms share the space.", "Our own script averages the atoms' charges, and gives any maximum of the density on a bond between two like atoms of a non-metal or metalloid to those atoms.", "The values leave out spin–orbit coupling.", "The remaining notes are on the crystal's structure and ground state.", "Without a U, the gap in r²SCAN+rVV10 of a compound with moments on an open d shell can be several times too narrow.", "With spin–orbit coupling a gap in r²SCAN+rVV10 is usually too narrow, so it needn't be nearer the real one than the gap without.", "r²SCAN+rVV10 can choose the wrong magnetic order, or give one to a crystal that really has none."], "values": {"mean_charges_e": {"Mn": 0.86, "Rh": -0.1, "Te": -0.17}, "mean_basin_volumes_Å3": {"Mn": 17.5, "Rh": 17.6, "Te": 30.8}}, "structure": {"origin_choice": 2, "cell": {"a": 11.204}, "sites": [["Mn", "8a", 0.125, 0.125, 0.125], ["Rh", "16d", 0.5, 0.5, 0.5], ["Te", "32e", 0.2634, 0.2634, 0.2634]], "relaxed_in": "r²SCAN+rVV10", "starting_structure": "a calculated one from the Alexandria database"}, "ground_state": {"method": "r²SCAN+rVV10", "program": "our DFT code", "energy_above_hull_meV_per_atom": 43, "magnetic_order": "antiferromagnetic"}, "run_times": {"this_property": ["Our DFT code, r²SCAN+rVV10 single point with Bader charges (14 atoms, 5×5×5 k-mesh, spin-polarised): 2.6 min on 4 vCPUs (Intel Xeon)."]}}